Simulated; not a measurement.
{"formula": "SrCaSe2", "space_group": "P6_3/mmc", "property": "orbital make-up of the electronic states", "method": {"name": "r²SCAN+rVV10, with Löwdin's projections of the states", "program": "our DFT code", "known_error": "In our tests on 61 crystals, our DFT code and VASP agreed within 0.05 eV on a centre and 1 point on a share nine times in ten, but another choice of orbitals often changes a share by 10 to 60% of itself, and typically moves a centre by 0.1 eV, or by 0.3 for an early metal's d and 0.7 for a metal's p."}, "notes": ["Our DFT code projects the states on free atoms' orbitals, made orthogonal by Löwdin's method, and our own script averages over energy, so counts and shares are approximate.", "A shell's centre is the mean energy of the middle 80% of its filled states, over all its element's atoms, and its marks are the means around their 10% and 90% points. Its count includes its share of the bonds, so a formally empty shell has one too.", "Energies are from the valence-band top, and states are counted down to −17 eV. A shell may have gaps between its marks, so its centre is a mean and needn't be a level. Weight in a distant band can pull a mark far out, and the centre too.", "The shares of the highest filled and the lowest empty state are means over any states that are degenerate with them. Those within 0.3 eV can differ, since a flatter band nearby can outweigh that state.", "The rest of the states lies in shells that aren't named, such as most elements' outer s, or in no orbital, as between the atoms. Most metals' empty p shells aren't projected on, so their neighbours' counts and shares take in part of that weight.", "The empty d shells of Sr and Ca are projected on for the shares, and not for the counts.", "The d shells of Sr and Ca are wide enough to take in part of the neighbours' states, so their weight in the filled states can be too high.", "These states are calculated without spin–orbit coupling, which would split Se 4p.", "The remaining notes are on the crystal's structure and ground state.", "The gap in r²SCAN+rVV10 is typically 20 to 30% too narrow, by our tests."], "caution": "The crystal's structure or ground state is in some doubt; see the notes after the results.", "structure": {"cell": {"a": 4.241, "c": 14.414}, "sites": [["Sr", "2c", "1/3", "2/3", 0.25], ["Ca", "2a", 0, 0, 0], ["Se", "4f", "1/3", "2/3", 0.6166]], "relaxed_in": "r²SCAN+rVV10", "starting_structure": "a calculated one from the Alexandria database"}, "values": {"filled_shells": {"Se 4p": {"electrons_per_atom": 5.4, "centre_eV": -1.54, "lower_mark_eV": -2.6, "upper_mark_eV": -0.7}}, "shares_within_0.3_eV_of_the_valence_band_top_percent": {"Se 4p": 93, "Sr 4d": 4, "Ca 3d": 1, "the rest": 2}, "shares_within_0.3_eV_of_the_conduction_band_bottom_percent": {"Sr 4d": 53, "Ca 3d": 36, "Se 4p": 3, "the rest": 9}, "shares_of_the_highest_filled_state_percent": {"Se 4p": 98, "the rest": 2}, "shares_of_the_lowest_empty_state_percent": {"Sr 4d": 53, "Ca 3d": 39, "Se 4p": 1, "the rest": 8}}, "ground_state": {"method": "r²SCAN+rVV10", "program": "our DFT code", "energy_above_hull_meV_per_atom": 62, "magnetic_order": "none"}, "notes_on_the_results": {"notes": ["The remaining notes are on the crystal's structure and ground state.", "Another structure of this formula, one from Alexandria in space group R-3m, lies 52 meV per atom below the crystal."]}, "run_times": {"this_property": ["Our DFT code, r²SCAN+rVV10 single point with density of states, 2 runs (8 atoms, 147 k-points, 900-point k-mesh for the density of states): 9 to 14 s each on 16 vCPUs.", "Of these, the runs added for the analysis of the shells (methods run: r²SCAN+rVV10) used 2.4 vCPU-minutes.", "Of these, the runs added for the analysis of the band edges (methods run: r²SCAN+rVV10) used 3.7 vCPU-minutes.", "A calculation may also rest on runs that weren't added for it."]}}